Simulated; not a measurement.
{"step": "N2H4* + F* → NH2NH* + HF*", "face": "Rh(111)", "about": "Part of a network of reactions for the thermal atomic layer deposition of Rh on itself. The slab was cut from the crystal at rev-vdW-DF2's lattice (a = 3.811 Å), and is 6.6 Å thick, with its lowest 50% of atoms held. In rev-vdW-DF2's tests of this slab with Cl, CO and an adatom, a finer k-mesh than the energies' moved an energy of adsorption by up to 0.01 eV (0.6%), a wider cell (where the site was the same) by 0.04 eV (2.1%), and more held layers by 0.06 eV (3.0%), where the percentages are of those energies' mean size. The clean slab has no moment in rev-vdW-DF2, but r²SCAN+rVV10 has a magnetic state that is 3 meV an atom lower, which isn't used.", "method": "Plane-wave PAW DFT in our DFT code. rev-vdW-DF2 made the structures and vibrations, from starts that learned potentials proposed, and r²SCAN+rVV10, optB88-vdW and RPBE are single points on those structures. optB88-vdW is close kin to rev-vdW-DF2, so their agreement shows little, and RPBE has no dispersion, so it binds large fragments too weakly. A star marks what is adsorbed. Each fragment is alone in its cell on a clean face, where a film that grows is crowded and rough. Energies are electronic, with no zero-point energy unless they say so. The slab is Rh64, with its lowest 32 atoms held, in a cell of 1.01 nm² by 22.5 Å, with a dipole correction. Its k-mesh is 2×2 shifted for structures and 3×3 shifted for energies, which are extrapolated from a Gaussian smearing of 0.2 eV. Each energy had a search for lower electronic states. rev-vdW-DF2's also tested for a magnet, and the other methods have spin only where it found one. Wavenumbers are with the slab held still, so by the reduced mass the stretch of a bond to one of its atoms is too low, by up to about half where that atom is much the lighter. Reactants and products are each at their lowest found, and apart, from runs that aren't among those timed here. Atoms count as bonded within 1.22 times the sum of their covalent radii plus 0.1 Å, and hollows of different stacking aren't told apart.", "search": "The learned potential PET-MAD began 18 scans and 40 guesses with the bonds half made, and refined the lowest, which it also tried at 24 other places. Another learned potential climbed from 32 copies of the lowest tops. DFT tried 2 of the lowest paths, and a lower one may exist. Moves between sites and conformers are taken to be faster than the step. One calculator jumped between all these structures, which is the likely cause of any warning on its trajectory's energy.", "known_errors": ["Against 15 barriers of small molecules on Ru, Rh, Ir and NiAl, derived from measurements (three are those of functionals that match molecular beams, one of them RPBE), the mean absolute error was 0.41 eV (46% of the mean size) in rev-vdW-DF2, 0.50 (55%) in r²SCAN+rVV10, 0.35 (39%) in optB88-vdW and 0.16 (18%) in RPBE. On average rev-vdW-DF2 put the 7 from the gas 0.56 eV (77%) too low, the 5 splittings on the surface 0.29 eV (31%) too low and the 3 recombinations 0.28 eV (22%) too high. In rev-vdW-DF2, 29 differences between them of over 0.2 eV (0.87 on average) were 58% off, and 86% had the right sign. So rev-vdW-DF2 missed our pass mark (0.2 eV and 25%, with differences under 50% off and 85% right in sign). RPBE met it. Trends between faces are barely tested. No measured case had a halogen, a precursor or a large ligand, or was on Mo or a silicide.", "A random 162 steps were searched again on PET-MAD alone, about three times as hard and from another seed. In rev-vdW-DF2 its top was over 0.1 eV lower (about 14% of a typical barrier) in 24, and that much higher in 11. Only 10 of the lower ones were converged saddles that lead to the products, and those were at most 0.5 eV lower.", "As a test of the program alone, VASP made r²SCAN+rVV10 single points on the same structures for 1099 steps of smaller fragments without spin. Its barriers differed from our DFT code's by a mean 0.004 eV (0.6% of their mean size), and by at most 0.03."], "outcome": "The top is a saddle that was converged on DFT's forces, with a negative curvature along its mode. DFT relaxations from its two sides gave the structures before and after it. Those could stop at 0.05 eV/Å, so either may be a shelf and no true minimum.", "top_above_the_reactants_eV": {"rev-vdW-DF2": 0.03, "r²SCAN+rVV10": 0.19, "optB88-vdW": 0.04, "RPBE": -0.2, "range": "0.39 eV, 339% of their mean size (0.16 eV without RPBE)"}, "reaction_energy_eV": {"rev-vdW-DF2": -0.19, "r²SCAN+rVV10": -0.04, "optB88-vdW": -0.15, "RPBE": -0.42, "range": "0.38 eV, 190% of their mean size (0.15 eV without RPBE)", "signs": "agree"}, "rates": {"about": "By transition-state theory, at kT/h over the highest in free energy of the top and the two sides, with no tunnelling, diffusion or count of equivalent paths. Where two fragments meet, a constant is per site, and is to be multiplied by both coverages. The adsorbate's atoms vibrate harmonically on a rigid slab, with imaginary modes and those under 50 cm⁻¹ raised to that, which understates the entropy of what is loosely bound.", "°C": [200, 300, 400], "forward": {"rev-vdW-DF2_zero_point_change_to_the_top_eV": -0.06, "rev-vdW-DF2_prefactor_over_the_top_at_300_°C_per_s": "5.3e+12", "log10_rate_constant_per_s": {"rev-vdW-DF2": [13.0, 12.9, 12.9], "r²SCAN+rVV10": [11.3, 11.6, 11.7], "optB88-vdW": [12.9, 12.9, 12.9], "RPBE": [13.0, 13.1, 13.1], "range": [1.7, 1.5, 1.4], "range_without_RPBE": [1.7, 1.3, 1.2]}}, "backward": {"rev-vdW-DF2_zero_point_change_to_the_top_eV": 0.03, "rev-vdW-DF2_prefactor_over_the_top_at_300_°C_per_s": "6.9e+11", "log10_rate_constant_per_s": {"rev-vdW-DF2": [9.1, 9.5, 9.8], "r²SCAN+rVV10": [9.1, 9.5, 9.8], "optB88-vdW": [9.5, 9.9, 10.1], "RPBE": [6.8, 7.7, 8.4], "range": [2.7, 2.2, 1.7], "range_without_RPBE": [0.4, 0.4, 0.3]}}}, "in_rev-vdW-DF2": {"apart": {"N2H4*": "N to 1 Rh (×2)", "F*": "F to 3 Rh", "HF*": "no bond to the slab", "NH2NH*": "N to 2 Rh; N to 1 Rh"}, "along_the_path": {"before": {"eV_against_the_top_on_the_structures_mesh": -0.61, "parting_N1–H3_Å": 1.04, "forming_H3–F7_Å": 1.78, "bonded": "N to 1 Rh (×2); F to 1 Rh"}, "top": {"eV_against_the_top_on_the_structures_mesh": 0.0, "parting_N1–H3_Å": 1.7, "forming_H3–F7_Å": 0.98, "bonded": "N to 1 Rh (×2)"}, "after": {"eV_against_the_top_on_the_structures_mesh": -0.55, "parting_N1–H3_Å": 2.96, "forming_H3–F7_Å": 0.97, "bonded": "N to 2 Rh; N to 1 Rh"}}, "at_the_top": {"bonds_to_the_slab_Å": {"N1–Rh(s)": [2.07], "N4–Rh(s)": [2.1]}, "own_bonds_Å": {"N1–H2": 1.03, "N1–N4": 1.45, "N4–H5": 1.03, "N4–H6": 1.03, "H3–F7": 0.98}, "bader_charge_e": -0.26, "bader_charges_e": {"N1": -0.67, "H2": 0.36, "H3": 0.66, "N4": -0.66, "H5": 0.41, "H6": 0.39, "F7": -0.75}, "work_function_eV": {"clean": 5.43, "with_it": 5.02}, "d_band_centre_of_the_bonded_atoms_when_clean_eV": -1.77, "largest_move_of_a_slab_atom_Å": 0.09, "wavenumbers_cm-1": "127i 41 56 181 201 224 393 435 594 629 865 874 910 1066 1177 1299 1553 3014 3272 3279 3360", "structure_Å": "N1 0.00 0.00 1.91; H2 0.65 0.34 2.64; H3 -1.44 0.51 2.66; N4 -0.20 -1.43 2.07; H5 -1.05 -1.60 2.62; H6 0.61 -1.89 2.51; F7 -2.22 0.45 3.24; Rh(s) 0.92 0.31 0.09; Rh(s) -0.39 -2.05 0.07"}}, "notes": ["In RPBE the top lies below the reactants or the products, so the barrier is only the rise to the higher of those."], "notes_on_the_results": {"doubts": ["The minimum just after the top lies 0.31 eV below the products apart, so the way back from there is that much higher.", "The minimum just before the top, with the reactants side by side, lies 0.56 eV below them apart, so the barrier from there is that much higher."]}, "run_times": ["a search for a fragment's poses with the learned potential PET-MAD (70 atoms): 148 s on 16 vCPUs (AMD EPYC).", "a search for a step's saddles with the learned potential PET-MAD (71 atoms): 1,489 s on 16 vCPUs (AMD EPYC).", "rev-vdW-DF2 search for a saddle and its ends in our DFT code, with the learned potential PET-MAD choosing the steps (71 atoms): 779 s on 16 vCPUs (AMD EPYC).", "rev-vdW-DF2 relaxation of a slab in our DFT code (64 atoms): 27 s on 16 vCPUs (AMD EPYC).", "rev-vdW-DF2 single point on a slab in our DFT code, with a search for lower electronic states, 3 runs (64 to 71 atoms): 21 to 465 s each on 16 vCPUs (AMD EPYC).", "r²SCAN+rVV10 single point on a slab in our DFT code, with a search for lower electronic states, 2 runs (64 to 71 atoms): 103 to 207 s each on 16 vCPUs (AMD EPYC).", "optB88-vdW single point on a slab in our DFT code, with a search for lower electronic states, 2 runs (64 to 71 atoms): 43 to 65 s each on 16 vCPUs (AMD EPYC).", "RPBE single point on a slab in our DFT code, with a search for lower electronic states, 2 runs (64 to 71 atoms): 26 to 52 s each on 16 vCPUs (AMD EPYC).", "searches for saddles and their ends with a learned potential, and not DFT (71 atoms): 31 s on one shared H100.", "rev-vdW-DF2 force constants of an adsorbate by finite differences in our DFT code, 2 runs (71 atoms): 358 to 435 s each on 16 vCPUs (AMD EPYC)."]}